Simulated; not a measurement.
{"formula": "SrZnCo(PO4)2", "space_group": "P-1", "property": "magnetic ground state among collinear orders", "method": {"name": "r²SCAN+U (U = 2.3 eV on Co)", "program": "dft", "known_error": "On oxides and halides with a U in our tests, it told rightly whether a magnet has a net moment or is an antiferromagnet in 158 of 184, missed measured ordered moments by 0.3 μB on average, and gave an order to 10 of 11 that really have none. Its competing phases and elements may have used one too. Put on one zero, their energies agreed within 0.13 meV per atom in nine of ten, but about one magnetic run in fifty ended in another state."}, "notes": ["The moments are spins alone, and a site's is that within a sphere whose radius is about 0.4 of its atom's shortest bond.", "A label such as O2 counts that element's sites, in the structure's order.", "In our tests on oxides, the gap in r²SCAN with a U missed measured ones by 0.5 eV on average, and was about as often too wide as too narrow."], "caution": "Some of these results are doubtful; see the notes after them.", "values": {"magnetic_order": "antiferromagnetic", "kind_of_order_is_decided_in_this_method": true, "net_moment_μB_per_formula_unit": 0.0, "site_moments_μB": {"Co": [2.6, -2.6], "O2": [0.03, -0.03], "O8": [0.05, -0.05]}, "list_of_orders": [{"order": "the ground state's order (spins opposed in none of the Co–Co pairs at 3.06 Å, all at 4.48 Å, all at 4.70 Å and none at 7.75 Å)", "energy_meV_per_magnetic_atom": -1.1}, {"order": "spins opposed in none of the Co–Co pairs at 3.06 Å, all at 4.48 Å, all at 4.70 Å and all at 7.75 Å", "energy_meV_per_magnetic_atom": -1.1}, {"order": "spins opposed in none of the Co–Co pairs at 3.06 Å, none at 4.48 Å, all at 4.70 Å and none at 7.75 Å", "energy_meV_per_magnetic_atom": -1.0}, {"order": "spins opposed in none of the Co–Co pairs at 3.06 Å, none at 4.48 Å, all at 4.70 Å and all at 7.75 Å", "energy_meV_per_magnetic_atom": -1.0}, {"order": "parallel spins", "energy_meV_per_magnetic_atom": 0}, {"order": "spins opposed in all of the Co–Co pairs at 3.06 Å, all at 4.48 Å, none at 4.70 Å and all at 7.75 Å", "energy_meV_per_magnetic_atom": 2.5}]}, "structure": {"cell": {"a": 5.443, "b": 6.843, "c": 9.306, "alpha": 110.42, "beta": 101.87, "gamma": 98.04}, "sites": [["Sr", "2i", 0.2428, 0.2981, 0.0498], ["Zn", "2i", 0.0114, 0.1137, 0.3586], ["Co", "2i", 0.3628, 0.6502, 0.4417], ["P", "2i", 0.1594, 0.4776, 0.6994], ["P", "2i", 0.3977, 0.922, 0.2323], ["O", "2i", 0.0067, 0.2449, 0.5837], ["O", "2i", 0.0468, 0.3852, 0.3106], ["O", "2i", 0.1992, 0.9469, 0.1014], ["O", "2i", 0.2608, 0.5034, 0.8701], ["O", "2i", 0.3275, 0.0278, 0.7865], ["O", "2i", 0.336, 0.6978, 0.2334], ["O", "2i", 0.3736, 0.0869, 0.3929], ["O", "2i", 0.3818, 0.5487, 0.6345]], "relaxed_in": "r²SCAN+U (U = 2.3 eV on Co)", "starting_structure": "a calculated one from the Materials Project"}, "ground_state": {"method": "r²SCAN+U", "program": "dft", "energy_above_hull_meV_per_atom": 10}, "notes_on_the_results": {"notes": ["By their coarse meshes of k-points, the list's energies can be several meV off.", "Spins are parallel out to 3.06 Å, and opposed in all of the Co–Co pairs at 4.48 Å and in all at 4.70 Å. The spins form alternating (1 1 −1) layers, 4.0 Å apart.", "This is the lowest state found from 17 collinear starts. The list's distances and energies, per Co, are from rougher runs with fewer k-points, on the structure relaxed from parallel spins. With the full k-points, and relaxed only where that promised a gain, this state lies 1.1 meV per Co below parallel spins. Relaxing this order promised next to no gain, so its structure is the one to which the parallel start relaxed. The list leaves out further states, from −0.1 up.", "The electrons with a U may settle in several states, and this is the lowest that a search found in this cell."]}}